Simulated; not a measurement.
{"formula": "Ag7AsS6", "space_group": "P2_13", "property": "spin–orbit splittings at the band edges", "method": {"name": "r²SCAN with spin–orbit coupling", "program": "dft", "known_error": "In our tests on 11 semiconductors with no atom heavier than tellurium, r²SCAN's split-off energies were typically 5% under the measured ones (in Carrier and Wei, arXiv:cond-mat/0403409), while its gaps are usually too narrow, and its spin splittings have had only one test against measurement (Sakano et al., arXiv:1205.3005)."}, "notes": ["The bands, and so the gap, were made self-consistent with spin–orbit coupling, with no atom moved.", "The remaining notes are on the crystal's structure and ground state.", "r²SCAN puts Cu's and Ag's filled d levels too high, so such a compound's gap is typically 0.6 to 1.1 eV too narrow, and can close."], "caution": "Some of these results are doubtful; see the notes after them.", "structure": {"cell": {"a": 10.512}, "sites": [["Ag", "4a", 0.3491, 0.3491, 0.3491], ["Ag", "12b", 0.013, 0.2793, 0.0096], ["Ag", "12b", 0.074, 0.8993, 0.7356], ["As", "4a", 0.748, 0.748, 0.748], ["S", "4a", 0.2171, 0.2171, 0.2171], ["S", "4a", 0.4818, 0.4818, 0.4818], ["S", "4a", 0.869, 0.869, 0.869], ["S", "12b", 0.1298, 0.1216, 0.8632]], "relaxed_in": "r²SCAN", "starting_structure": "a measured one from the Crystallography Open Database"}, "values": {"r²SCAN_gap_without_the_coupling_eV": 0.83, "r²SCAN_gap_with_the_coupling_eV": 0.77, "valence_top_at": "Γ", "conduction_bottom_at": "Γ", "valence_spin_splitting_meV": 0, "valence_spin_splitting_coefficient_α_eV_Å": 0.05, "conduction_spin_splitting_meV": 0, "conduction_spin_splitting_coefficient_α_eV_Å": "under 0.05"}, "ground_state": {"method": "r²SCAN", "program": "dft", "energy_above_hull_meV_per_atom": 0, "magnetic_order": "none"}, "notes_on_the_results": {"notes": ["r²SCAN's gap with the coupling, 0.77 eV, is well under HSE06's with spin–orbit coupling, 1.44, which can make the spin splittings many times too large.", "Without the coupling, the valence edge at Γ is a threefold level. With it, the second pair of levels there lies 78 meV lower than the first, and the third 78 meV lower. The closest fit to one threefold level has a split-off energy of 78 meV, with the reverse of the coupling's sign in p orbitals. That doesn't count as a value, since without the coupling another level lies only 237 meV beyond it, and may be among those pairs.", "Without the coupling, the conduction edge isn't a threefold level that lies clear of the other bands, so it gets no split-off energy.", "Spins at the valence edge: the band's two branches lie within 1 meV of each other. Near Γ they part by 2αk, with a linear coefficient α of 0.05 eV Å in every direction. The spins point towards the point or away from it, in a radial pattern. Their component along any one axis makes up at most 33% of their squared length, with each direction of k weighted by its splitting squared.", "Spins at the conduction edge: the band's two branches lie within 1 meV of each other. Near Γ they have no splitting that is linear in k, or one with a coefficient under 0.05 eV Å."]}, "run_times": {"this_property": ["r²SCAN+SOC single point with band energies (56 atoms, 3×3×3 k-mesh, with a search for the band edges): 2.4 h on 16 vCPUs (Intel Xeon)."]}}